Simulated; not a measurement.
{"formula": "ThOs2Ge2", "space_group": "I4/mmm", "property": "optical response and colour of a metal", "method": {"name": "r²SCAN", "program": "dft", "known_error": "In our tests on 21 metals, its reflectance near 633 nm missed the measured one by 4 percentage points in the median, but by 19 to 28 in copper, TiN and AuAl₂, and in an earlier test by 38 in VN."}, "notes": ["The spectrum is that of independent particles, without local fields or spin–orbit coupling. The free electrons' damping isn't calculated, but taken as 0.1 eV. The transitions between bands are smeared by 0.1 eV, and their lifetimes, which would smooth peaks and dips, are left out.", "A reflectance is a flat surface's at normal incidence, and the colour is that of its mirror reflection in daylight. They and ε are means over polarisations. The film is free-standing and has that mean ε, and the sunlight is AM1.5G. The sphere is far smaller than the wavelength, and a value for a range is a mean over photon energy.", "The lowest plasmon is taken as the first energy at which ε₁ rises through zero with an ε₂ under 2, or under 5 if that zero is sharp. The strongest peak of energy loss can lie far higher. Over 8 eV ε₁ often grazes zero, so the plasmon can be many eV wide, and another zero could have counted. Its energy hasn't been tested against measurement."], "values": {"unscreened_plasma_energy_of_free_electrons_eV": 4.2, "least_unscreened_plasma_energy_over_polarisations_eV": 3.21, "polarisation_of_plasmon_and_onset": "along c", "lowest_plasmon_eV": 16.77, "interband_onset_eV": null, "reflectance_percent": {"450 nm": 43, "550 nm": 41, "633 nm": 37, "650 nm": 37}, "permittivity_at_633_nm": {"ε1": 11, "ε2": 9.9}, "interband_ε2": {"0.5 eV": 24, "0.75 eV": 23, "1 eV": 16, "1.25 eV": 15, "1.5 eV": 10, "2 eV": 10, "3 eV": 14, "5 eV": 12}, "colour_CIELAB": {"L*": 70, "a*": -2, "b*": -3, "C*": 4}, "sunlight_absorbed_by_an_opaque_piece_percent": 53, "daylight_through_a_10_nm_film_percent": 31, "width_of_hyperbolic_range_eV": 0.0, "absorption_of_a_small_sphere_in_water_um2_per_um3": {"400 to 700 nm": 10, "700 to 1350 nm": 8.2}, "mean_interband_ε2_from_800_to_2500_nm": 18}, "structure": {"cell": {"a": 4.305, "c": 9.925}, "sites": [["Th", "2a", 0, 0, 0], ["Os", "4d", 0, 0.5, 0.25], ["Ge", "4e", 0, 0, 0.3699]], "relaxed_in": "r²SCAN", "starting_structure": "a calculated one from the Materials Project"}, "ground_state": {"method": "r²SCAN", "program": "dft", "energy_above_hull_meV_per_atom": 11, "magnetic_order": "none"}, "notes_on_the_results": {"notes": ["The free electrons' plasma energy is 4.20 eV (3.2 across c and 5.7 along c). The plasmon is given for light polarised along c, where the crystal conducts best. That polarisation's ε₁ first rises through zero at 1.72 eV, but with an ε₂ of 7.9 that is too damped to count as a plasmon. The lowest zero that is sharp, or has little loss, is the plasmon at 16.77 eV.", "Up to 8 eV, the mean ε₂ of the transitions between bands has a local peak of 16 at 3.8 eV. For light polarised along c, the ε₂ of the transitions between bands is already over 1 at 0.3 eV, the lowest energy that is looked at, so no onset is given. A clear window, in which it stays under 1 just above the plasmon, is looked for only where the plasmon lies under 5 eV.", "At 633 nm, by axis, ε is 15 + 11i across c and 3.3 + 6.8i along c. Depending on the polarisation, it reflects 41% across c and 30% along c, a contrast of 12 points by the unrounded values.", "Between 0.5 and 5 eV, a small sphere of it in water absorbs with its most prominent peak at 1.52 eV, where its cross-section for each volume is 13 μm² per μm³ and ε is −3.1 + 8.4i for the polarisation that absorbs most. By 5 eV that cross-section has risen further, to 34. The sphere's plasmon needs ε₁ near −3.5 and a small ε₂.", "From 0.50 eV to 1.72 eV, ε₁ is negative for one polarisation and positive for another, and that is the widest of several such stretches. But to count as hyperbolic it has to be larger in size than ε₂ in both, and no such range is 0.05 eV wide. Within that stretch it comes nearest at 1.51 eV, where ε is 4.6 + 11i across c and −3.4 + 8.4i along c."]}, "run_times": {"this_property": ["r²SCAN single point with independent-particle optics (5 atoms, 600 k-points, 50 empty bands): 3.9 min on 4 vCPUs (AMD EPYC)."]}}